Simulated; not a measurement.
{"formula": "La8IrGa2", "space_group": "C2/m", "property": "electric field gradients and quadrupole couplings", "method": {"name": "r²SCAN", "program": "dft", "known_error": "These runs use's own PAW data, which differ from the ground state's."}, "notes": ["The gradients are for atoms at rest. Vzz is the tensor's principal value of largest size. A coupling is the size of eQVzz/h, for the isotope's tabulated quadrupole moment Q (Stone, IAEA, INDC(NDS)-0833, 2021). A site's number counts its element's sites in the structure's order.", "Spin–orbit coupling is left out, which can move the gradients at and beside Ir. In our tests it moved some heavy elements' by next to nothing, and Bi's in Bi₂Se₃ by over half."], "caution": "Some of these results are doubtful; see the notes after them.", "values": {"sites": {"La1": {"Vzz_1e21_V_per_m2": -5.82, "asymmetry": 0.91, "isotope": "139La", "quadrupole_coupling_size_MHz": 29.0, "highest_NQR_line_MHz": 5.66}, "La2": {"Vzz_1e21_V_per_m2": 9.92, "asymmetry": 0.91, "isotope": "139La", "quadrupole_coupling_size_MHz": 49.4, "highest_NQR_line_MHz": 9.64}, "La3": {"Vzz_1e21_V_per_m2": 1.11, "asymmetry": 0.57, "isotope": "139La", "quadrupole_coupling_size_MHz": 5.53, "highest_NQR_line_MHz": 1.14}, "La4": {"Vzz_1e21_V_per_m2": 6.8, "asymmetry": 0.62, "isotope": "139La", "quadrupole_coupling_size_MHz": 33.9, "highest_NQR_line_MHz": 6.97}, "Ir": {"Vzz_1e21_V_per_m2": -9.98, "asymmetry": 0.03, "Vzz_axis": "along a (towards a neighbouring La)", "isotope": "191Ir", "quadrupole_coupling_size_MHz": 197, "highest_NQR_line_MHz": 98.5}, "Ga": {"Vzz_1e21_V_per_m2": -3.27, "asymmetry": 0.78, "isotope": "69Ga", "quadrupole_coupling_size_MHz": 13.5, "highest_NQR_line_MHz": 7.43}}}, "structure": {"cell": {"a": 19.383, "b": 5.178, "c": 6.898, "beta": 105.43}, "sites": [["La", "4i", 0.0899, 0, 0.4325], ["La", "4i", 0.1557, 0, 0.9597], ["La", "4i", 0.2854, 0, 0.7126], ["La", "4i", 0.4804, 0, 0.2042], ["Ir", "2a", 0, 0, 0], ["Ga", "4i", 0.3193, 0, 0.2828]], "relaxed_in": "r²SCAN", "starting_structure": "a calculated one from the Alexandria database"}, "ground_state": {"method": "r²SCAN", "program": "dft", "energy_above_hull_meV_per_atom": 38, "magnetic_order": "none"}, "notes_on_the_results": {"notes": ["By Löwdin's projections in the DFT code, Ir's d orbitals hold 8.03 electrons, and dxy + dx²−y² − (dxz + dyz)/2 − dz² is +0.03, with z along the axis of Vzz. These counts move charge from anions to cations, so they compare only between sites with like neighbours, and to about 0.03 electron. A positive imbalance makes Vzz more positive, but uneven p orbitals, which aren't counted, often outweigh it.", "The gradient at Ir is less sure than the known error says.", "At La1, La2, La3, La4 and Ga, a coarser mesh of k-points may change the gradient by up to a quarter, or by 0.04 × 10²¹ V/m² where it is small.", "Where the asymmetry is near 1, Vzz's sign and axis say little."]}, "run_times": {"this_property": ["r²SCAN single point with electric field gradients (11 atoms, 576 k-points): 1.9 min on 4 vCPUs (Intel Xeon).", "r²SCAN single point with electric field gradients on a coarser k-mesh as a check (11 atoms, 280 k-points): 1.8 min on 4 vCPUs (Intel Xeon).", "r²SCAN single point (11 atoms, 280 k-points): 24 s on 16 vCPUs (AMD EPYC).", "Together these used 21 vCPU-minutes."]}}